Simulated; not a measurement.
{"formula": "C14H16Cl2GaNP2S2", "space_group": "P-1", "property": "Bader charges", "method": {"name": "r²SCAN+rVV10, with Bader's analysis of the density", "program": "our DFT code", "known_error": "In our tests on over 100 crystals, our DFT code's and VASP's mean charges of an element differed by 0.01 e in the median, and by about 0.3 e at most, in perchlorates, where our DFT code's match a calculation with all the electrons."}, "notes": ["Sites are numbered by element in the order of the structure's list, and are given only where an element's atoms differ by 0.05 e or more.", "A Bader charge is not an oxidation state: in a salt it's usually smaller, and in an alloy it also counts how the atoms share the space.", "Our own script averages the atoms' charges, and gives any maximum of the density on a bond between two like atoms of a non-metal or metalloid to those atoms.", "The remaining notes are on the crystal's structure and ground state.", "In a crystal of molecules, the gap in r²SCAN+rVV10 was typically 35 to 45% narrower than by G₀W₀ in our tests."], "values": {"mean_charges_e": {"N": -2.15, "H": 0.07, "Ga": 1.48, "C": -0.23, "P": 2.83, "S": -0.83, "Cl": -0.63}, "charges_of_unlike_sites_e": {"C1": -0.02, "C2": -0.02, "C3": -0.76, "C4": -0.71, "C5": -0.05, "C6": -0.72, "C7": -0.76, "C8": -0.03, "C9": -0.03, "C10": -0.04, "C11": -0.04, "C12": -0.03, "C13": -0.03, "C14": -0.02}, "mean_basin_volumes_Å3": {"N": 19.3, "H": 6.7, "Ga": 11.6, "C": 12.0, "P": 6.2, "S": 32.2, "Cl": 34.0}}, "structure": {"cell": {"a": 9.305, "b": 9.764, "c": 10.809, "alpha": 86.21, "beta": 86.16, "gamma": 73.28}, "sites": [["N", "2i", 0.2347, 0.0607, 0.1181], ["H", "2i", 0.024, 0.2027, 0.4628], ["H", "2i", 0.1232, 0.324, 0.6159], ["H", "2i", 0.1456, 0.3851, 0.1674], ["H", "2i", 0.19, 0.8328, 0.4763], ["H", "2i", 0.1852, 0.4426, 0.0131], ["H", "2i", 0.2713, 0.0754, 0.8386], ["H", "2i", 0.2778, 0.2572, 0.824], ["H", "2i", 0.303, 0.5722, 0.5109], ["H", "2i", 0.3335, 0.3315, 0.1031], ["H", "2i", 0.3554, 0.8049, 0.0958], ["H", "2i", 0.3957, 0.3065, 0.6078], ["H", "2i", 0.4165, 0.1251, 0.9077], ["H", "2i", 0.4473, 0.4281, 0.3386], ["H", "2i", 0.4759, 0.5443, 0.1323], ["H", "2i", 0.4671, 0.0474, 0.2924], ["H", "2i", 0.4342, 0.8312, 0.5553], ["Ga", "2i", 0.147, 0.7551, 0.8372], ["C", "2i", 0.1426, 0.1945, 0.4597], ["C", "2i", 0.1989, 0.263, 0.5456], ["C", "2i", 0.2153, 0.3545, 0.0828], ["C", "2i", 0.2388, 0.1161, 0.3688], ["C", "2i", 0.2511, 0.7692, 0.4005], ["C", "2i", 0.2664, 0.8343, 0.2834], ["C", "2i", 0.2986, 0.1602, 0.8843], ["C", "2i", 0.3155, 0.6228, 0.4201], ["C", "2i", 0.3466, 0.7533, 0.1866], ["C", "2i", 0.3513, 0.2532, 0.5408], ["C", "2i", 0.3964, 0.5421, 0.3234], ["C", "2i", 0.3917, 0.1076, 0.3634], ["C", "2i", 0.4124, 0.6074, 0.2071], ["C", "2i", 0.4472, 0.1761, 0.4492], ["P", "2i", 0.1787, 0.0217, 0.2538], ["P", "2i", 0.1856, 0.1972, 0.0252], ["S", "2i", 0.0332, 0.756, 0.0287], ["S", "2i", 0.0489, 0.9541, 0.7144], ["Cl", "2i", 0.1571, 0.5579, 0.7451], ["Cl", "2i", 0.3778, 0.7619, 0.8553]], "relaxed_in": "r²SCAN+rVV10", "starting_structure": "a measured one from the Crystallography Open Database"}, "ground_state": {"method": "r²SCAN+rVV10", "program": "our DFT code", "energy_above_hull_meV_per_atom": 105, "magnetic_order": "none"}, "notes_on_the_results": {"notes": ["The basins leave out 4% of the cell, where the density is under 0.001 electrons per bohr³.", "The remaining notes are on the crystal's structure and ground state.", "Its volume ends 6% smaller than in the measured structure from which it began. The calculation leaves out thermal and zero-point expansion."]}, "run_times": {"this_property": ["Our DFT code, r²SCAN+rVV10 single point with Bader charges (76 atoms, 48 k-points): 42 s on 16 vCPUs (AMD EPYC)."]}}